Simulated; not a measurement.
{"step": "cyclo[CH2CH2CH2CH2CH2]* → cyclo[CH2CH2CH2CH2CH]* + H*", "face": "Al₃Sc(111)", "about": "Part of a network of reactions for the thermal atomic layer deposition of Al3Sc on itself. The slab was cut from the crystal at rev-vdW-DF2's lattice (a = 4.094 Å), and is 7.3 Å thick, with its lowest 50% of atoms held and Al and Sc outermost. In rev-vdW-DF2 it had the lowest surface energy of 9 endings of 5 low-index faces that aren't polar, each in its smallest cell, at chemical potentials midway between those of the film's equilibria with its two neighbouring solids. In rev-vdW-DF2's tests of this slab with Cl, CO and an adatom, a finer k-mesh than the energies' moved an energy of adsorption by up to 0.03 eV (2.3%), a wider cell (where the site was the same) by 0.04 eV (2.8%), and more held layers by 0.11 eV (7.6%), where the percentages are of those energies' mean size.", "method": "Plane-wave PAW DFT in our DFT code. rev-vdW-DF2 made the structures and vibrations, from starts that learned potentials proposed, and r²SCAN+rVV10, optB88-vdW and RPBE are single points on those structures. optB88-vdW is close kin to rev-vdW-DF2, so their agreement shows little, and RPBE has no dispersion, so it binds large fragments too weakly. A star marks what is adsorbed. Each fragment is alone in its cell on a clean face, where a film that grows is crowded and rough. Energies are electronic, with no zero-point energy unless they say so. The slab is Al48Sc16, with its lowest 32 atoms held, in a cell of 1.16 nm² by 27.5 Å, with a dipole correction. Its k-mesh is 2×2 shifted for structures and 3×3 shifted for energies, which are extrapolated from a Gaussian smearing of 0.2 eV. Each energy had a search for lower electronic states. rev-vdW-DF2's also tested for a magnet, and the other methods have spin only where it found one. Wavenumbers are with the slab held still, so by the reduced mass the stretch of a bond to one of its atoms is too low, by up to about half where that atom is much the lighter. Reactants and products are each at their lowest found, and apart, from runs that aren't among those timed here. Free molecules and solids were relaxed in rev-vdW-DF2 too, in cells and meshes of their own, and each method has one cutoff for them and the slab. Atoms count as bonded within 1.22 times the sum of their covalent radii plus 0.1 Å, and hollows of different stacking aren't told apart.", "search": "The learned potential PET-MAD began 18 scans and 40 guesses with the bonds half made, and refined the lowest, which it also tried at 24 other places. Another learned potential climbed from 32 copies of the lowest tops. DFT tried 4 of the lowest paths, and a lower one may exist. Moves between sites and conformers are taken to be faster than the step. One calculator jumped between all these structures, which is the likely cause of any warning on its trajectory's energy.", "known_errors": ["Against 15 barriers of small molecules on Ru, Rh, Ir and NiAl, derived from measurements (three are those of functionals that match molecular beams, one of them RPBE), the mean absolute error was 0.41 eV (46% of the mean size) in rev-vdW-DF2, 0.50 (55%) in r²SCAN+rVV10, 0.35 (39%) in optB88-vdW and 0.16 (18%) in RPBE. On average rev-vdW-DF2 put the 7 from the gas 0.56 eV (77%) too low, the 5 splittings on the surface 0.29 eV (31%) too low and the 3 recombinations 0.28 eV (22%) too high. In rev-vdW-DF2, 29 differences between them of over 0.2 eV (0.87 on average) were 58% off, and 86% had the right sign. So rev-vdW-DF2 missed our pass mark (0.2 eV and 25%, with differences under 50% off and 85% right in sign). RPBE met it. Trends between faces are barely tested. No measured case had a halogen, a precursor or a large ligand, or was on Mo or a silicide.", "A random 162 steps were searched again on PET-MAD alone, about three times as hard and from another seed. In rev-vdW-DF2 its top was over 0.1 eV lower (about 14% of a typical barrier) in 24, and that much higher in 11. Only 10 of the lower ones were converged saddles that lead to the products, and those were at most 0.5 eV lower.", "As a test of the program alone, VASP made r²SCAN+rVV10 single points on the same structures for 1099 steps of smaller fragments without spin. Its barriers differed from our DFT code's by a mean 0.004 eV (0.6% of their mean size), and by at most 0.03."], "outcome": "The top is a saddle that was converged on DFT's forces, with a negative curvature along its mode. DFT relaxations from its two sides gave the structures before and after it. Those could stop at 0.05 eV/Å, so either may be a shelf and no true minimum.", "top_above_the_reactants_eV": {"rev-vdW-DF2": 1.09, "r²SCAN+rVV10": 1.17, "optB88-vdW": 1.14, "RPBE": 1.5, "range": "0.41 eV, 33% of their mean size (0.08 eV without RPBE)"}, "top_above_the_free_molecule_eV": {"rev-vdW-DF2": 0.62, "r²SCAN+rVV10": 0.68, "optB88-vdW": 0.62, "RPBE": 1.63, "range": "1.01 eV, 114% of their mean size (0.06 eV without RPBE)", "signs": "agree"}, "reaction_energy_eV": {"rev-vdW-DF2": 0.11, "r²SCAN+rVV10": 0.07, "optB88-vdW": 0.13, "RPBE": 0.52, "range": "0.45 eV, 217% of their mean size (0.06 eV without RPBE)", "signs": "agree"}, "rates": {"about": "By transition-state theory, at kT/h over the highest in free energy of the top and the two sides, with no tunnelling, diffusion or count of equivalent paths. Where two fragments meet, a constant is per site, and is to be multiplied by both coverages. The adsorbate's atoms vibrate harmonically on a rigid slab, with imaginary modes and those under 50 cm⁻¹ raised to that, which understates the entropy of what is loosely bound.", "°C": [200, 300, 400], "forward": {"rev-vdW-DF2_zero_point_change_to_the_top_eV": -0.24, "rev-vdW-DF2_prefactor_over_the_top_at_300_°C_per_s": "1.0e+12", "log10_rate_constant_per_s": {"rev-vdW-DF2": [2.9, 4.6, 5.7], "r²SCAN+rVV10": [2.1, 3.9, 5.2], "optB88-vdW": [2.4, 4.1, 5.3], "RPBE": [-1.4, 1.0, 2.7], "range": [4.3, 3.6, 3.0], "range_without_RPBE": [0.8, 0.7, 0.5]}}, "backward": {"rev-vdW-DF2_zero_point_change_to_the_top_eV": -0.08, "rev-vdW-DF2_prefactor_over_the_top_at_300_°C_per_s": "1.1e+13", "log10_rate_constant_per_s": {"rev-vdW-DF2": [3.5, 5.2, 6.4], "r²SCAN+rVV10": [2.2, 4.2, 5.6], "optB88-vdW": [3.1, 4.9, 6.2], "RPBE": [3.5, 5.2, 6.4], "range": [1.3, 1.0, 0.8], "range_without_RPBE": [1.3, 1.0, 0.8]}}, "from_the_gas": {"about": "Of an ideal gas that is trapped at every collision, and then either leaves or takes this step, on 15 sites a nm².", "collisions_per_site_and_s_at_10_Pa": [9600.0, 8800.0, 8100.0], "log10_chance_per_collision": {"rev-vdW-DF2": [-8.8, -7.9, -7.2], "r²SCAN+rVV10": [-9.4, -8.4, -7.6], "optB88-vdW": [-8.8, -7.8, -7.1], "RPBE": [-19.5, -16.7, -14.7], "range": [10.7, 8.9, 7.6], "range_without_RPBE": [0.6, 0.6, 0.5]}}}, "in_rev-vdW-DF2": {"apart": {"cyclo[CH2CH2CH2CH2CH2]*": "C to 1 Sc", "cyclo[CH2CH2CH2CH2CH]*": "C to 1 Al and 1 Sc; C to 1 Sc; H to 1 Sc", "H*": "H to 2 Al and 1 Sc"}, "along_the_path": {"before": {"eV_against_the_top_on_the_structures_mesh": -1.12, "parting_C4–H5_Å": 1.12, "bonded": "H to 1 Sc"}, "top": {"eV_against_the_top_on_the_structures_mesh": 0.0, "parting_C4–H5_Å": 1.79, "bonded": "C to 1 Sc (×2); H to 1 Al and 1 Sc; H to 1 Sc"}, "after": {"eV_against_the_top_on_the_structures_mesh": -0.95, "parting_C4–H5_Å": 2.92, "bonded": "C to 1 Al and 1 Sc; H to 2 Al and 1 Sc; C to 1 Sc; H to 1 Sc"}}, "at_the_top": {"bonds_to_the_slab_Å": {"C4–Sc(s)": [2.59], "H5–Al(s)": [1.87], "H5–Sc(s)": [1.95], "C7–Sc(s)": [2.68], "H8–Sc(s)": [2.12]}, "own_bonds_Å": {"C1–C4": 1.52, "C4–C7": 1.49, "C7–H8": 1.17, "C7–C10": 1.55, "C1–C13": 1.53, "C10–C13": 1.53}, "bader_charge_e": -0.86, "bader_charges_e": {"C1": 0.04, "C4": -0.2, "C7": -0.05, "C10": 0.04, "C13": 0.04}, "work_function_eV": {"clean": 4.43, "with_it": 3.9}, "d_band_centre_of_the_bonded_atoms_when_clean_eV": 1.95, "largest_move_of_a_slab_atom_Å": 0.23, "wavenumbers_cm-1": "664i 43 55 84 121 177 201 254 319 488 564 627 714 816 837 869 891 909 921 996 1012 1057 1117 1146 1188 1212 1251 1270 1283 1296 1307 1365 1405 1426 1433 1444 2139 2899 2918 2931 2940 2977 2987 2998 3054", "structure_Å": "C1 0.00 0.00 3.30; H2 -0.06 -0.99 2.82; H3 -0.59 -0.06 4.24; C4 -0.56 1.13 2.45; H5 0.13 0.29 1.02; H6 -1.64 1.26 2.46; C7 0.28 2.35 2.66; H8 0.93 2.67 1.73; H9 -0.29 3.26 2.88; C10 1.34 1.96 3.72; H11 2.30 2.48 3.57; H12 0.95 2.25 4.71; C13 1.44 0.44 3.60; H14 2.10 0.17 2.76; H15 1.86 -0.04 4.50; Sc(s) -0.10 1.95 0.03; Al(s) 1.41 -0.51 -0.09"}}, "notes": ["In RPBE the reactant lies above the free molecule at this structure, so that method's rates here mean little.", "No barrier was sought between the gas and its adsorbed state."], "run_times": ["a search for a fragment's poses with the learned potential PET-MAD (79 atoms): 834 s on 16 vCPUs (AMD EPYC).", "a search for a step's saddles with the learned potential PET-MAD (79 atoms): 1,155 s on 16 vCPUs (AMD EPYC).", "rev-vdW-DF2 search for a saddle and its ends in our DFT code, with the learned potential PET-MAD choosing the steps, 2 runs (79 atoms): 526 to 859 s each on 16 vCPUs (AMD EPYC).", "rev-vdW-DF2 relaxation of a slab in our DFT code (64 atoms): 17 s on 16 vCPUs (AMD EPYC).", "rev-vdW-DF2 single point on a slab in our DFT code, with a search for lower electronic states, 3 runs (64 to 79 atoms): 16 to 208 s each on 16 vCPUs (AMD EPYC).", "r²SCAN+rVV10 single point on a slab in our DFT code, with a search for lower electronic states, 2 runs (64 to 79 atoms): 87 to 173 s each on 16 vCPUs (AMD EPYC).", "optB88-vdW single point on a slab in our DFT code, with a search for lower electronic states, 2 runs (64 to 79 atoms): 23 to 42 s each on 16 vCPUs (AMD EPYC).", "RPBE single point on a slab in our DFT code, with a search for lower electronic states, 2 runs (64 to 79 atoms): 19 to 31 s each on 16 vCPUs (AMD EPYC).", "searches for saddles and their ends with a learned potential, and not DFT (79 atoms): 25 s on one shared H100.", "rev-vdW-DF2 force constants of an adsorbate by finite differences in our DFT code, 3 runs (79 atoms): 354 to 451 s each on 16 vCPUs (AMD EPYC)."]}